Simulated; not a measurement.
{"molecule": "SiHBrI2", "what": "The cross section and rate for the ionisation of bromodiiodosilane by electrons, with its polarisability, in the gas", "formula": "HBrI2Si", "about": "Each species is calculated as one molecule in vacuum, in its lowest form found. Molecules are chosen to fill series, and some have never been made.", "series": ["The ions of SiBrI2X, in the gas", "The ions of SiHI2X, in the gas", "The ions of SiHBrX2, in the gas", "The ions of SiHBrIₙ, in the gas"], "method": {"structure": "The lowest form found of the neutral, a singlet, from starts that the learned potential OrbMol-v2 proposed. It was relaxed in ωB97X-D3(BJ), in PySCF.", "cross_section": "The binary-encounter-Bethe (BEB) model of Kim and Rudd (Phys. Rev. A 50, 3954), a formula with no fitted constant, on the binding and kinetic energies of Hartree–Fock orbitals from PySCF 2.15.1. Those are in def2-TZVP. The level with the largest share (92%) of the orbital that ωB97X-D3(BJ)'s ion lacks is moved to ωB97M-V's vertical ionisation energy, as is any that lies above that, and the others keep Hartree–Fock's energies, which are often too deep. The rates depend strongly on those levels, so they're rougher than the peak. It's the total over all the ions that a collision gives, but leaves out excitation followed by autoionisation. Orbitals of like energies are listed together. Atoms beyond Ne have that basis uncontracted, and SBKJC core potentials, after Huo and Kim (Chem. Phys. Lett. 319, 576). Ionisation from those cores is left out.", "on_G₀W₀'s_levels": "The same sum, on ωB97X-D3(BJ)'s orbitals in that basis, with their binding energies from PySCF's G₀W₀ (density-fitted, by analytic continuation), and with no level moved. Each estimates a band of the photoelectron spectrum, without spin–orbit coupling, though beyond about 20 eV a real band often breaks up into satellites. Levels that DFT puts deeper than 40 eV only keep DFT's energies, and are marked so. A level's make-up is Löwdin's, in the free atoms' orbitals.", "dipole_and_polarisability": "ωB97M-V without its VV10 term, in PySCF, with all electrons in x2c-TZVPPall and diffuse functions. The polarisability is the electronic part alone, from the dipole in small static fields."}, "checks_against_measurements": ["On 13 measured peak cross sections of main-group molecules (etchants, CO2 and halides of Si, Ga, Ge and Sn), BEB on Hartree–Fock's levels is off by a mean of 1.54 Å² (20.6%), and it misses the limits that were set beforehand (20% in values, 50% in their differences, and 85% of those with the right sign). Its mean signed error is -9.8%, and its largest is 3.71 Å². Its differences between related molecules are 38% off, and 10 of the 11 that are clearly not zero have the right sign. On those 13, BEB on G₀W₀'s levels is off by 22.7%, and misses the limits too. On 7 more (alcohols, oxides of nitrogen and C2H2), which are too few to judge, the two are off by 12.5% and 20.6%, or 16.1% and 19.5% with a rough value for SiMe4.", "The rates, and the cross sections away from the peak, aren't checked.", "On 240 measured photoelectron bands up to 20 eV, of 50 small closed-shell molecules with no metal (matched in order), G₀W₀ is off by a mean of 0.24 eV (1.6%) and at most 1.0 eV, which passes the limit of 3% that was set beforehand. On 58 measured first bands of closed shells, many with heavy atoms, G₀W₀ is off by a mean of 0.15 eV (1.3%) and at most 0.5 eV, which passes the limit of 3% that was set beforehand. Radicals' aren't checked.", "On 16 measured polarisabilities (of hydrides, halides, three metallocenes and OsO4), ωB97M-V is off by a mean of 0.31 Å³ (3.6%), which passes the limit of 6% that was set beforehand, as do its trends. It had no case like this one, so this counts as unchecked."], "vertical_ionisation_energy_eV": {"ωB97M-V": 9.68, "PBE0-D3(BJ)": 9.37, "r²SCAN-D4": 9.22, "B2GP-PLYP-D3(BJ)": 9.53, "CCSD(T)": 9.65}, "Hartree–Fock_orbitals_[binding_eV,kinetic_eV,electrons]": [[10.2, 14.3, 2, "moved to the ionisation energy"], [10.6, 14.0, 4], [11.0, 13.9, 2], [11.8, 17.0, 4], [13.4, 14.0, 2], [13.7, 15.0, 2], [14.7, 14.8, 2], [18.8, 11.9, 2], [24.7, 10.5, 2], [25.6, 9.4, 2], [28.9, 12.2, 2]], "BEB_cross_section_Å²": {"10 eV": 0.0666, "12 eV": 1.18, "15 eV": 4.19, "20 eV": 8.74, "30 eV": 13.9, "50 eV": 17.0, "70 eV": 16.9, "100 eV": 15.5, "200 eV": 11.3, "500 eV": 6.21, "1000 eV": 3.66}, "its_peak": {"eV": 58, "Å²": 17.1}, "BEB_rate_coefficient_for_Maxwellian_electrons_m³_per_s": {"kT = 2 eV": {"value": 6.5e-16, "with_the_methods'_highest_and_lowest_ionisation_energies": [6.5e-16, 7.3e-16]}, "kT = 3 eV": {"value": 5.2e-15, "with_the_methods'_highest_and_lowest_ionisation_energies": [5.2e-15, 5.5e-15]}, "kT = 5 eV": {"value": 3.1e-14, "with_the_methods'_highest_and_lowest_ionisation_energies": [3.1e-14, 3.3e-14]}, "kT = 10 eV": {"value": 1.4e-13, "with_the_methods'_highest_and_lowest_ionisation_energies": [1.4e-13, 1.5e-13]}}, "on_G₀W₀'s_levels": {"G₀W₀_levels_[binding_eV,kinetic_eV,electrons,make-up]": [[9.9, 14.7, 2, "94% I 5p"], [10.3, 14.3, 4, "88% I 5p"], [10.6, 14.8, 2, "78% I 5p"], [11.2, 16.8, 4, "64% Br 4p, 30% I 5p"], [12.8, 13.8, 2, "48% I 5p, 23% Br 4p"], [13.1, 15.0, 2, "36% I 5p, 34% Br 4p"], [13.8, 14.5, 2, "32% Si 3p, 29% Br 4p"], [17.3, 11.9, 2, "32% Si 3s"], [21.4, 10.7, 2, "86% I 5s"], [22.2, 9.7, 2, "72% I 5s"], [24.8, 12.3, 2, "79% Br 4s"]], "BEB_cross_section_Å²": {"10 eV": 0.0232, "12 eV": 1.55, "15 eV": 4.96, "20 eV": 9.83, "30 eV": 15.5, "50 eV": 18.6, "70 eV": 18.3, "100 eV": 16.7, "200 eV": 12.1, "500 eV": 6.63, "1000 eV": 3.9}, "its_peak": {"eV": 56, "Å²": 18.6}, "BEB_rate_coefficient_for_Maxwellian_electrons_m³_per_s": {"kT = 2 eV": 7.8e-16, "kT = 3 eV": 6e-15, "kT = 5 eV": 3.6e-14, "kT = 10 eV": 1.6e-13}, "agreement": "Its first level, at 9.88 eV, is within 1% of ωB97M-V's vertical ionisation energy without its spin–orbit shift. Its peak is 9% above that on Hartree–Fock's levels, and its rate at kT = 3 eV is 17% above theirs."}, "in_ωB97M-V": {"dipole_moment_D": 0.52, "mean_polarisability_Å³": 17.3}, "atoms_in_ωB97X-D3(BJ)_Å": "Si 0.000 0.000 0.000; H -0.073 1.114 -0.954; Br -1.325 0.449 1.692; I 2.259 -0.231 0.775; I -0.719 -2.019 -1.078", "run_times": ["ωB97X-D3(BJ) relaxations of a neutral species, with its vibrations, and its single points in four functionals and with spin–orbit coupling, and its ions at that structure, its Hartree–Fock orbitals and its dipole in small fields, in PySCF (5 atoms): 417 s on 8 vCPUs (AMD EPYC).", "ωB97X-D3(BJ) single points of a neutral and its cation, with the neutral's Hartree–Fock orbitals and G0W0 levels, in PySCF (5 atoms): 84 s on 4 vCPUs (Intel Xeon)."]}